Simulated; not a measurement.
{"film": "amorphous In–Ga–Zn oxide (In:Ga:Zn = 3:1:1)", "defect": "one N in place of an O", "series": "N atoms in place of O in amorphous In–Ga–Zn oxide (In:Ga:Zn = 3:1:1), from site to site", "method": "Plane-wave PAW DFT in our DFT code, at the one k-point (¼, ¼, ¼) and at the film's own fixed lattice. r²SCAN found the structures, with the middle of a smooth cutoff at 330 eV in the searches and then at 540 eV. HSE06, DD-PBE0 and HISS are single points at those structures, at 510 eV. DD-PBE0 has 1/ε∞ = 0.26 of exact exchange, by the film's calculated ε∞, and HISS is a double range-separated hybrid. An even number of electrons was relaxed without spin, and then tested for a lower magnetic state in r²SCAN, but not in the hybrids. \"HSE06, relaxed\" is no single point, but has each structure converged again in HSE06. At each charge DFT relaxed starting structures about the site. Where a first round of those gave a form of the wanted sort, with an even number of electrons, a learned potential proposed more. The lowest form of that sort was taken, which needn't be the lowest in the cell. Where hops were searched, it then settled, step by step, into any lower minimum that it reaches with its charge kept, either over less than 0.2 eV or, if that minimum is no hop away, by a way no higher than its lowest hop. The film wasn't annealed about it. At −1 it's the ion N³⁻ at the chosen O's site, or within 2.5 Å of it. At 0 that N has one hole, and at +1 it's bonded to a neighbouring O, wherever the two then lie. A lone N with two holes, or one that is bonded to several O, wasn't searched. A single hole counts as trapped if two atoms have at least 0.45 of its spin in r²SCAN, by Hirshfeld's moments. r²SCAN tends to spread a hole, and to distort the film too little about it. It may find none where a hybrid would, and the hybrids' single points may bind one too weakly. That, or a missed form, would make the correlation energy U too low. A formation energy has the Fermi level at the same method's conduction edge, counts N from ½N₂ and O from ½O₂ at rest, and has Kumagai and Oba's correction for a charge's images. A level (q/q′) is the Fermi level at which those charges' lowest forms tie. Unless they say otherwise, levels are counted from the same method's conduction edge in the perfect cell, with its atoms at rest, so a positive one is in the band. The valence edge is that cell's highest filled level, and a level under it means that the holes would rather be in the band. Two charges' forms may lie at different places, and what is calculated from both then includes the energy of that move. The edges are from a 2×2×2 mesh through Γ. Electrons that spread over more than a quarter of the atoms are the band's, and give no value. Atoms' charges and spins, lengths and harmonic wavenumbers are r²SCAN's, the last with all but the defect's own atoms held. A free energy adds the ideal gases, those atoms' modes and an O₂'s spin states, less the chosen O's three modes for each O of the film that those atoms include or replace, and no other change in the film's vibrations or edges. To see whether the glass itself had relaxed, each of r²SCAN's forms was undone and relaxed, which can miss a gain. A form one hop away wasn't, and may include one. It's the end of a hop that was recorded, and others may end lower. In, Ga and Zn count as bonded to O, F or N within 2.65, 2.35 and 2.5 Å, and to Cl within 0.35 more. Two anions are bonded within 2.1 Å, or 2.3 with Cl. A metal's count of O leaves out an added O₂. Its bond to O is broken or made if it passes that length by 0.15 Å on both sides. Coordinates are in Å from the middle of the defect's anions, or from the O that has most of a lone hole, as are a form's distances to the chosen site and to other forms. The film's change leaves out any atom that is added or taken out, with its bonds.", "film's_making": "The film is modelled by 8 cubic, periodic and stoichiometric cells of 168 atoms, with no surface and no hydrogen of their own. A learned potential cooled each from a melt, at 10 K/ps from 1,900 to 700 K, at no pressure. r²SCAN relaxed the cells to zero pressure, though a cube keeps a shear stress of about 1 GPa, and aged them: it put a vacancy (neutral, and +2) or a proton at each O, or a hydride beside each metal atom, relaxed, undid that and relaxed again, and kept any form that was over 0.04 eV lower with no O–O or metal–metal bond. A wider search can still find lower ones. A sputtered or ALD film isn't made so, and its structure may differ.", "known_errors": "At 30 sites of ten such defects in three compositions, r²SCAN's search was repeated with up to twice the starts and other random shakes. Of their 55 forms, 51 kept their energy within 0.05 eV. The other four differed by 0.3 to 0.5 eV (20 to 35% of r²SCAN's mean gap), two each way, so a search can miss a lower form. In cells four times as large, relaxed again in r²SCAN at the lower cutoff and with no new search, 55 formation energies moved by 0.13 eV, and 39 levels by 0.12 (root mean squares; both about 9% of that gap). Those of charged added O, of two holes and of two trapped electrons moved by up to 0.5. At the same structures, 16 r²SCAN levels differed in VASP by 0.04 eV, and 47 formation energies by 0.08 (root mean squares; 3 and 6% of that gap). From each method's conduction edge, 27 two-electron levels of added O, and of N, F or Cl in an O's place, lay on average 0.60 eV higher in r²SCAN than in the RPA with G₀W₀'s edge, and 0.42 higher in HSE06 (20 and 14% of G₀W₀'s gap). DD-PBE0's and HISS's differed from the RPA's by 2 and 4% of it (root mean squares).", "lab_check": "No energy or level of this defect in an amorphous film was compared with a measurement, so those and their trends with composition are unchecked. In crystals, the enthalpies of making Zn₃N₂, GaN and InN from their metals' oxides and N₂, with O₂ given off, were compared with measured ones, at 298 K and with r²SCAN's harmonic modes. HSE06's were 8% too low (0.39 eV for each N; a root mean square), which misses our bar of 0.2 eV, DD-PBE0's 8%, r²SCAN's 6% and HISS's 3%. HSE06's changes between metals were off by 22% of the measured changes, within our bar of 50%. In crystalline ZnO, the (0/−1) level's depth under the conduction edge was compared with a measured optical threshold. HSE06's was 45% too shallow (0.95 eV), which misses our bar of 0.3 eV, r²SCAN's 72%, DD-PBE0's 30% and HISS's 27%, though a threshold can overstate a level's depth. There HSE06 puts most of the neutral form's hole on N, as is observed. The level's change between oxides is unchecked. HSE06's gap of amorphous InGaZnO₄ is 21% under measured ones, and DD-PBE0's and HISS's are 8 to 9% over.", "cell": {"atoms": "In42 Ga14 Zn14 O98", "side_Å": 13.0, "film's_density_g/cm³": 6.27}, "site": "cell 3, site 118 (InZn2), an O that was chosen at random, apart from its cell's others", "that_O_in_the_perfect_film": {"its_metals_(and_how_many_O_each_has)": "Zn at 1.91 Å (4 O), Zn at 1.94 Å (5 O), In at 2.10 Å (5 O)", "Bader_charge_e": -1.28, "electron's_potential_energy_over_the_mean_at_O_eV": 0.34, "atoms_within_3.5_Å_of_it_xyz": "O 0.00 0.00 0.00; Zn 0.24 -0.23 -1.89; Zn 1.52 0.11 1.21; In -2.09 0.19 -0.06; Zn -0.53 -1.77 1.83; O -1.90 -1.08 -1.72; O -1.81 1.97 1.18; O -0.40 -2.89 0.20; O 0.89 2.88 -0.37; Ga -0.14 2.82 1.23; O -2.30 -0.73 1.93; O 1.13 1.93 2.18; O 0.98 -0.96 2.81; O 1.30 1.10 -2.76; Ga -1.04 -2.73 -1.50; O 2.70 -1.79 0.60; O 0.45 -2.09 -2.52; O -1.22 2.19 -2.42; Ga 0.54 2.66 -2.20; O 3.27 0.96 0.76"}, "cell's_gap_eV": {"r²SCAN": 1.14, "HSE06": 2.22, "DD-PBE0": 3.01, "HISS": 3.12, "HSE06, relaxed": 2.33}, "calculated_static_permittivity_in_the_correction": 13.9, "charges": [{"charge": "+1", "starting_structures": "42", "it_is": "N bonded to an O", "bonds": ["O–N at 1.552 Å"], "its_anions": [{"atom": "O", "its_metals_(and_how_many_O_each_has)": "Ga at 1.95 Å (4 O), Ga at 1.96 Å (4 O)", "Bader_charge_e": -0.9}, {"atom": "N", "its_metals_(and_how_many_O_each_has)": "Zn at 1.95 Å (4 O), Zn at 2.01 Å (4 O), In at 2.27 Å (4 O)", "Bader_charge_e": -0.86}], "from_the_chosen_site_Å": 1.48, "film's_change": {"furthest_move": "Ga by 1.64 Å", "move_over_0.5_Å": "1 Ga, 3 O and 1 In", "bonds_broken": "1 Ga–O", "bonds_made": "3 In–O, 1 Ga–O and 1 Zn–O"}, "atoms_within_3.5_Å_xyz": "O 0.18 0.75 0.01; N -0.18 -0.75 -0.01; Ga -0.55 1.32 1.74; Zn 1.08 -1.45 1.40; Zn -0.32 -1.27 -1.89; Ga 2.10 1.02 0.21; In -2.41 -1.09 0.23; O 0.66 0.36 2.66; O -2.27 0.61 1.59; O -1.57 0.64 -2.49; O 2.82 -0.48 0.98; O 0.86 -0.46 -3.28; O 3.01 0.96 -1.47", "its_own_atoms'_wavenumbers_cm⁻¹": [717, 597, 541, 445, 422, 293], "formation_energy_eV": {"r²SCAN": 5.15, "HSE06": 5.4, "DD-PBE0": 5.78, "HISS": 6.26}, "of_which_the_images'_correction_in_r²SCAN_eV": 0.09, "to_add_for_a_free_energy_eV": {"against": "1 bar of N₂ and 0.2 bar of O₂", "100 °C": -0.03}}, {"charge": "0", "starting_structures": "8, of which 1 shared their charge with a band, or had no bond to hold it", "its_anions": [{"atom": "N", "its_metals_(and_how_many_O_each_has)": "Zn at 1.89 Å (3 O), Zn at 1.96 Å (4 O), In at 2.14 Å (4 O)", "Bader_charge_e": -1.12, "spin": 0.77}], "atoms_with_at_least_0.1_of_the_hole's_spin": [{"atom": "N", "its_metals_(and_how_many_O_each_has)": "Zn at 1.89 Å (3 O), Zn at 1.96 Å (4 O), In at 2.14 Å (4 O)", "Bader_charge_e": -1.12, "spin": 0.77, "is_the_defect's_own_atom": true}], "from_the_chosen_site_Å": 0.06, "film's_change": {"furthest_move": "Zn by 0.46 Å", "bonds_broken": "1 Zn–O", "bonds_made": "1 Zn–O"}, "atoms_within_3.5_Å_xyz": "N 0.00 0.00 0.00; Zn 0.66 -0.18 -1.76; Zn 1.47 0.08 1.29; In -2.14 0.16 -0.08; Zn -0.60 -1.76 1.93; O -0.40 -2.83 0.25; O 0.83 2.77 -0.35; O -1.86 1.95 1.21; O -2.26 -1.29 -1.56; Ga -0.20 2.81 1.27; O 1.08 1.93 2.22; O -2.35 -0.73 1.97; O 0.93 -0.98 2.90; O 0.39 -2.02 -2.46; Ga -1.10 -2.71 -1.45; O 2.67 -1.81 0.73; O 1.30 1.19 -2.93; O 2.96 -0.56 -1.69; O 3.23 0.96 0.85; Ga 0.49 2.66 -2.20; O -1.27 2.20 -2.39", "formation_energy_eV": {"r²SCAN": 4.25, "HSE06": 4.36, "DD-PBE0": 4.36, "HISS": 4.44, "HSE06, relaxed": 4.33}}, {"charge": "−1", "starting_structures": "23", "it_is": "a nitride ion", "its_anions": [{"atom": "N", "its_metals_(and_how_many_O_each_has)": "Zn at 1.87 Å (2 O), Zn at 1.92 Å (3 O), In at 2.08 Å (4 O), Zn at 2.11 Å (4 O)", "Bader_charge_e": -1.5}], "from_the_chosen_site_Å": 0.23, "film's_change": {"furthest_move": "Zn by 0.47 Å", "bonds_broken": "2 Zn–O"}, "atoms_within_3.5_Å_xyz": "N 0.00 0.00 0.00; Zn 0.65 -0.02 -1.75; Zn 1.46 0.44 1.17; In -2.03 0.36 -0.28; Zn -0.40 -1.51 1.43; O -0.27 -2.86 -0.10; O -2.31 -0.52 1.78; O 1.06 -0.79 2.70; O -1.80 2.19 1.04; O -2.23 -1.13 -1.76; Ga -0.14 3.02 1.06; O 0.92 3.03 -0.54; Ga -1.07 -2.54 -1.71; O 1.18 2.23 2.06; O 0.42 -1.81 -2.70; O 2.79 -1.76 0.46", "its_own_atoms'_wavenumbers_cm⁻¹": [667, 629, 349], "highest_filled_Kohn–Sham_level,_where_it's_over_the_valence_edge_and_lies_at_the_defect,_from_the_conduction_edge_eV": {"r²SCAN": -0.09, "HSE06": -0.92, "DD-PBE0": -1.68, "HISS": -1.65, "HSE06, relaxed": -1.01}, "formation_energy_eV": {"r²SCAN": 4.45, "HSE06": 4.3, "DD-PBE0": 3.99, "HISS": 4.17, "HSE06, relaxed": 4.24}, "of_which_the_images'_correction_in_r²SCAN_eV": 0.12, "to_add_for_a_free_energy_eV": {"against": "1 bar of N₂ and 0.2 bar of O₂"}}], "between_the_charges'_forms_in_r²SCAN_Å": {"+1 and 0": 1.4, "+1 and −1": 1.7, "0 and −1": 0.3}, "levels_from_the_conduction_edge_eV": {"(+1/−1)": {"r²SCAN": -0.35, "HSE06": -0.55, "DD-PBE0": -0.89, "HISS": -1.04}, "(+1/0)": {"r²SCAN": -0.9, "HSE06": -1.04, "DD-PBE0": -1.41, "HISS": -1.82}, "(0/−1)": {"r²SCAN": 0.19, "HSE06": -0.05, "DD-PBE0": -0.38, "HISS": -0.27, "HSE06, relaxed": -0.09}}, "those_levels_over_the_valence_edge_eV": {"(+1/−1)": {"r²SCAN": 0.79, "HSE06": 1.67, "DD-PBE0": 2.11, "HISS": 2.08}, "(+1/0)": {"r²SCAN": 0.24, "HSE06": 1.18, "DD-PBE0": 1.59, "HISS": 1.3}, "(0/−1)": {"r²SCAN": 1.33, "HSE06": 2.17, "DD-PBE0": 2.63, "HISS": 2.85, "HSE06, relaxed": 2.24}}, "correlation_energy_U,_the_second_electron's_level_less_the_first's_eV": {"r²SCAN": 1.09, "HSE06": 0.99, "DD-PBE0": 1.04, "HISS": 1.55}, "stablest_of_these_charges_at_the_conduction_edge,_before_any_hop": {"r²SCAN": "0", "HSE06": "−1", "DD-PBE0": "−1", "HISS": "−1"}, "those_methods_agree_on_it": false, "notes": ["At charge +1, relaxing in HSE06 led to another structure, with a move of 0.6 Å, so that has no value.", "At charge +1, the film doesn't go back once the defect is undone, but in r²SCAN stays 0.38 eV over where it began.", "At charge −1, in r²SCAN, the highest filled level lies over the conduction edge or within 0.3 eV of it, so in a larger cell the band may take its electrons."], "note_on_the_runs": "A run of rough relaxations has up to four, with the time of all and the steps of the longest.", "run_times": ["rough r²SCAN relaxations of a search, in our DFT code, 36 runs (168 atoms): 65 to 1,795 s each on 4 vCPUs (AMD EPYC, Intel Xeon).", "relaxations with a learned potential, and not DFT, 2 runs (168 atoms): 7 to 8 s each on one shared H100.", "r²SCAN relaxation and single point, in our DFT code, 7 runs (168 atoms): 156 to 1,241 s each on 8 vCPUs (AMD EPYC, Intel Xeon).", "single points in HSE06, DD-PBE0, HISS, with the search for lower states, in our DFT code, 3 runs (168 atoms): 43 to 100 s each on one H100.", "HSE06 relaxation and single point, in our DFT code, 3 runs (168 atoms): 27 to 59 s each on one H100.", "r²SCAN force constants by finite differences, in our DFT code, 3 runs (168 atoms): 226 to 994 s each on 8 vCPUs (AMD EPYC, Intel Xeon).", "the molecule N₂ in each method, with its modes, in our DFT code (2 atoms): 130 s on 8 vCPUs (AMD EPYC).", "the molecule O₂ in each method, in our DFT code (2 atoms): 46 s on one H200.", "rough r²SCAN relaxations of a search, in our DFT code (168 atoms): 112 s on 8 vCPUs (Intel Xeon).", "single points in HSE06, DD-PBE0, HISS, with the search for lower states, in our DFT code (168 atoms): 48 s on one H200.", "HSE06 relaxation and single point, in our DFT code (168 atoms): 31 s on one H200.", "single points in r²SCAN, HSE06, DD-PBE0, HISS, with the search for lower states, in our DFT code (168 atoms): 135 s on one H200.", "single points in HSE06, with the search for lower states, in our DFT code (168 atoms): 39 s on one H200."]}